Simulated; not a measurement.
{"formula": "WMo3Te4Se4", "space_group": "P3m1", "property": "relaxed structure and formation energy", "method": {"name": "r²SCAN+rVV10", "program": "our DFT code", "known_error": "On layered crystals in our tests, it missed measured formation enthalpies by 0.08 eV per atom and volumes by 1.9% on average. Its competing phases and elements may have used any of our builds. Put on one zero, their energies agreed within 0.13 meV per atom in nine of ten, but about one magnetic run in fifty ended in another state."}, "notes": ["A learned potential took the relaxation's first steps, and DFT finished it. No distortion of lower symmetry was looked for, except any that an order of spins or orbitals brings, so the crystal may be unstable against one.", "The values with spin–orbit coupling rest on a further run, with no atom moved. All the others leave it out. In our tests on six compounds, our DFT code and VASP differed by 0.01 eV per atom on average in the coupling's effect on the formation energy.", "The hull is built from a list of measured and predicted phases of these elements, in the same method. Most of those were relaxed by a learned potential and then loosely by DFT, which in a few left the potential's cell as it was.", "In our tests the cohesive energies of 22 transition metals missed by 0.4 eV per atom on average, and a compound carries its elements' errors in proportion.", "A label such as Mo1 counts that element's sites, in the structure's order.", "The formation energy is relative to bcc W, bcc Mo, trigonal Te and trigonal Se.", "Its two gaps alone don't show whether spin–orbit coupling has inverted the bands.", "With spin–orbit coupling a gap in r²SCAN+rVV10 is usually too narrow, unless the bands are inverted, so it needn't be nearer the real one than the gap without."], "caution": "Some of these results are doubtful; see the notes after them.", "structure": {"cell": {"a": 3.419, "c": 27.316}, "sites": [["W", "1a", 0, 0, 0], ["Mo", "1a", 0, 0, 0.4857], ["Mo", "1b", "1/3", "2/3", 0.2497], ["Mo", "1b", "1/3", "2/3", 0.7354], ["Te", "1a", 0, 0, 0.668], ["Te", "1a", 0, 0, 0.8029], ["Te", "1b", "1/3", "2/3", 0.0676], ["Te", "1b", "1/3", "2/3", 0.9323], ["Se", "1a", 0, 0, 0.1904], ["Se", "1a", 0, 0, 0.3091], ["Se", "1b", "1/3", "2/3", 0.4263], ["Se", "1b", "1/3", "2/3", 0.5451]], "relaxed_in": "r²SCAN+rVV10", "before_relaxation": {"source": "a calculated one from the Alexandria database", "space_group": "P3m1", "cell": {"a": 3.437, "c": 29.005}, "sites": [["W", "1a", 0, 0, 0], ["Mo", "1a", 0, 0, 0.4904], ["Mo", "1b", "1/3", "2/3", 0.2501], ["Mo", "1b", "1/3", "2/3", 0.7388], ["Te", "1a", 0, 0, 0.6747], ["Te", "1a", 0, 0, 0.8028], ["Te", "1b", "1/3", "2/3", 0.0643], ["Te", "1b", "1/3", "2/3", 0.9356], ["Se", "1a", 0, 0, 0.1937], ["Se", "1a", 0, 0, 0.3065], ["Se", "1b", "1/3", "2/3", 0.434], ["Se", "1b", "1/3", "2/3", 0.5468]]}}, "values": {"formation_energy_eV_per_atom": -0.444, "energy_above_hull_meV_per_atom": 52, "cohesive_energy_eV_per_atom": 4.38, "band_gap_eV": 0.4, "gap_is_direct": true, "least_direct_gap_eV": 0.4, "density_g_per_cm3": 7.8, "volume_Å3_per_atom": 23.04, "magnetic_order": "none", "formation_energy_with_spin_orbit_eV_per_atom": -0.433, "band_gap_with_spin_orbit_eV": 0.18, "least_direct_gap_with_spin_orbit_eV": 0.18, "dimensions_of_bonding": 2, "is_polar": true, "nearest_neighbours_Å": {"Mo–Se": 2.55, "Mo–Te": 2.7, "W–Te": 2.7}, "neighbours": {"W": "6 Te at 2.70 Å and 6 W at 3.42 Å [WTe₆ trigonal prism]", "Mo1 and Mo2": "6 Se at 2.55 Å [MoSe₆ trigonal prism]", "Mo3": "6 Te at 2.70 Å [MoTe₆ trigonal prism]", "Te1 and Te2": "3 Mo at 2.70 Å", "Te3 and Te4": "3 W at 2.70 Å", "Se1, Se2, Se3 and Se4": "3 Mo at 2.55 Å"}, "shortest_distances_of_other_pairs_Å": {"Mo–Mo": 3.42}, "lowest_mixture_of_other_formulas": [{"formula": "MoTe2", "space_group": "P6_3/mmc", "share_of_atoms": 0.5, "formation_energy_eV_per_atom": -0.306, "structure_is_from": "the Materials Project"}, {"formula": "WMoSe4", "space_group": "P-6m2", "share_of_atoms": 0.5, "formation_energy_eV_per_atom": -0.685, "structure_is_from": "the Materials Project"}], "energy_above_that_mixture_meV_per_atom": 52}, "notes_on_the_results": {"notes": ["With a gap as narrow as this crystal's, r²SCAN+rVV10 can put the wrong valley lowest, as it does in Ge.", "Through its 6 Te, W shares edges with 6 W. Through their 6 Se, Mo1 and Mo2 each share edges with 6 Mo. Through its 6 Te, Mo3 shares edges with 6 Mo.", "The strongest bonds, judged by their lengths, form layers, and the shortest contact between those is Se–Se at 3.76 Å.", "Another structure of this formula, one from the Materials Project in space group P3m1 too, lies 2 meV per atom above the crystal, which counts as a tie, and has nearly the same volume.", "No moments survive from a start with parallel spins.", "The band gap is direct, at K.", "In r²SCAN+rVV10, a gap as narrow as this crystal's is often half the real one, or less."]}, "run_times": {"relaxation_and_ground_state": ["The learned potential PET-MAD, first guess at the structure, which DFT may not use (12 atoms): 17 s on 4 vCPUs (AMD EPYC).", "Our DFT code, r²SCAN+rVV10 single point, 2 runs (12 atoms): 15 s (64 k-points) and 20 s (49 k-points, spin-polarised) on 4 vCPUs (AMD EPYC).", "Our DFT code, r²SCAN+rVV10 single point (12 atoms, 288 k-points): 12 s on 16 vCPUs (AMD EPYC).", "Our DFT code, r²SCAN+rVV10 relaxation, 3 runs (12 atoms): from 11 s to 12 s (both of those: 144 k-points, 2 steps) on 16 vCPUs (AMD EPYC), summing to 35 s.", "Our DFT code, r²SCAN+rVV10 single point with band energies (12 atoms, 144 k-points, bands at 65 k-points): 15 s on 16 vCPUs (AMD EPYC).", "Our DFT code, r²SCAN+rVV10 single point with band energies (12 atoms, 144 k-points, bands at 12 k-points): 25 s on 4 vCPUs (AMD EPYC).", "Our DFT code, r²SCAN+rVV10+SOC single point with band energies, 2 runs (12 atoms, 64 k-points): 15 s (with a search for the band edges over many further k-points) and 16 s (bands at 8 k-points) on 16 vCPUs (AMD EPYC).", "Together these used 30 vCPU-minutes."]}}